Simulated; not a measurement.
{"step": "SiH3N(CH3)2* → N(CH3)2* + SiH3*", "face": "TaSi₂(10-12)", "about": "Part of a network of reactions for the thermal atomic layer deposition of TaSi2 on itself. The slab was cut from the crystal at rev-vdW-DF2's lattice (a = 4.800, c = 6.586 Å), and is 7.6 Å thick, with its lowest 52% of atoms held and Si outermost. In rev-vdW-DF2 it had the lowest surface energy of 24 endings of 6 low-index faces that aren't polar, each in its smallest cell, at chemical potentials midway between those of the film's equilibria with its two neighbouring solids. In rev-vdW-DF2's tests of this slab with Cl, CO and an adatom, a finer k-mesh than the energies' moved an energy of adsorption by up to 0.009 eV (0.6%), a wider cell (where the site was the same) by 0.01 eV (0.7%), and more held layers by 0.06 eV (3.8%), where the percentages are of those energies' mean size.", "method": "Plane-wave PAW DFT in our DFT code. rev-vdW-DF2 made the structures and vibrations, from starts that learned potentials proposed, and r²SCAN+rVV10, optB88-vdW and RPBE are single points on those structures. optB88-vdW is close kin to rev-vdW-DF2, so their agreement shows little. RPBE has no dispersion, so it binds large fragments too weakly, to the slab and to each other. A star marks what is adsorbed. Energies are electronic, with no zero-point energy unless they say so. PET-MAD ran with D3 dispersion. The slab is Ta27Si60, with its lowest 45 atoms held, in a cell of 1.53 nm² by 25 Å, with a dipole correction. Its k-mesh is 2×2 shifted for structures and 3×3 shifted for energies, which are extrapolated from a Gaussian smearing of 0.2 eV. Each energy had a search for lower electronic states. rev-vdW-DF2's also tested for a magnet, and the other methods have spin only where it found one. In a bond or a structure the slab's atoms are marked (s) and the layer's (l), and z is from the slab's highest atom under the layer alone. Atoms count as bonded within 1.22 times the sum of their covalent radii plus 0.1 Å, and hollows of different stacking aren't told apart. Wavenumbers are with the slab held still, so by the reduced mass the stretch of a bond to one of its atoms is too low, by up to about half where that atom is much the lighter. The layer is held still too, so the stretch of a heavy atom's bond to one of its light atoms can be several times too low. The layer's copies are spectators, and whatever the equation names is added to them. Every structure has that same count, which stay whole on the slab but are arranged anew, and its energy is taken against the layer alone, as its own search arranged it, which needn't be the lowest way. What is added can squeeze the spectators into the rest of a small cell, which can cost more than on a wide face at this coverage. Only a metal atom that is added, bare or in a complex, may bond to spectators, and not if one of its ligands is their like. Any other bond to one counts as another species, and so as another step. Whether such a layer would form, or last at a process's temperature, isn't tested here. Each reactant and product is at its lowest found, in a cell of its own with the whole layer. But SiH3N(CH3)2* was sought by landing the free molecule, so a lower form may lie behind a barrier. A path may pass through such a form, and the values still count from the given one.", "the_layer_alone_in_rev-vdW-DF2": {"copies_by_their_bonds": {"F to 1 Si": 12, "F to 1 Si and 1 Ta": 11, "F to 2 Si": 1}, "it_rebuilds_the_face": "It moves atoms of the slab by up to about 1.8 Å."}, "search": "The learned potential PET-MAD began 36 scans and 80 guesses with the bonds half made, tried tops in 144 further arrangements of the spectators, and refined the lowest. DFT tried 1 of its lowest paths, and a lower one may exist. Moves between sites, of the spectators too, are taken to be faster than the step.", "known_errors": ["Against 15 barriers of small molecules on Ru, Rh, Ir and NiAl, derived from measurements (three are those of functionals that match molecular beams, one of them RPBE), the mean absolute error was 0.41 eV (46% of the mean size) in rev-vdW-DF2, 0.50 (55%) in r²SCAN+rVV10, 0.35 (39%) in optB88-vdW and 0.16 (18%) in RPBE. On average rev-vdW-DF2 put the 7 from the gas 0.56 eV (77%) too low, the 5 splittings on the surface 0.29 eV (31%) too low and the 3 recombinations 0.28 eV (22%) too high. In rev-vdW-DF2, 29 differences between them of over 0.2 eV (0.87 on average) were 58% off, and 86% had the right sign. So rev-vdW-DF2 missed our pass mark (0.2 eV and 25%, with differences under 50% off and 85% right in sign). RPBE met it. Trends between faces are barely tested. No measured case had a halogen, a precursor or a large ligand, or was on Mo or a silicide.", "That check is of clean faces. Among spectators only two values were checked, water's binding among O on Ru and CO's barrier to burning among O on Rh (with 0.44 of a layer, against the measured 0.5), and the mean absolute error was 0.18 eV (20% of the mean size) in rev-vdW-DF2, 0.33 (37%) in r²SCAN+rVV10, 0.18 (21%) in optB88-vdW and 0.27 (30%) in RPBE. These are too few for a pass.", "A lower arrangement may exist. A fragment that is no step's reactant has seldom had such a start.", "Of 161 random states and tops on covered faces, a search twice as long from another seed found one lower by over 0.1 eV for 29 (18%), by 1.12 eV at most, and only a higher one for 25. It found one for 1 of the 2 that had none.", "In 14 random cases with no spin in the narrower cells, VASP's r²SCAN+rVV10 gave the saddles' heights over their two ends within 0.008 eV of this program's on average (1.0% of their mean size), and 0.04 eV at worst."], "outcome": "On the lowest proposed path DFT couldn't converge this step's saddle, so the barrier is only an estimate, which may be too high or too low. The top is no stationary point: DFT relaxed it with its reacting coordinates held where PET-MAD's path was highest, and with springs on any other bond within the adsorbate that was about to part. ", "top_above_the_reactants_eV": {"clean": {"rev-vdW-DF2": 0.3, "r²SCAN+rVV10": 0.37, "optB88-vdW": 0.31, "RPBE": 0.34}}, "top_above_the_free_molecule_eV": {"clean": {"rev-vdW-DF2": -1.36, "r²SCAN+rVV10": -1.46, "optB88-vdW": -1.17, "RPBE": -0.17}}, "in_rev-vdW-DF2": {"apart": {"SiH3N(CH3)2*": "H to 1 Si", "SiH3*": "Si to 1 Si"}, "at_the_top": {"bonds_to_the_slab_Å": {"N5–Si(s)": [1.9], "Si10–Si(s)": [2.77]}, "own_bonds_Å": {"C1–N5": 1.5, "N5–C6": 1.49, "N5–Si10": 2.19, "Si10–H11": 1.48, "Si10–H12": 1.51, "Si10–H13": 1.49}, "bader_charge_e": -0.03, "bader_charges_e": {"C1": 0.27, "N5": -1.37, "C6": 0.26, "Si10": 2.39}, "work_function_eV": {"the_layer_alone": 6.37, "with_it": 5.88}, "wavenumbers_cm-1": "161i 78 116 128 171 220 235 248 273 295 341 420 478 610 661 825 843 967 971 1011 1065 1088 1127 1193 1384 1409 1418 1439 1444 1459 2048 2166 2217 2947 2951 3017 3019 3049 3051", "to_the_nearest_spectators_Å": ["H7–F(l) 2.16", "H8–F(l) 2.46", "Si10–F(l) 2.66"]}}, "notes": ["SiH3N(CH3)2* is bound differently on the clean face (N to 1 Si; Si to 1 Si and 2 Ta; H to 1 Ta (×2)), so the two faces' values are of unlike states.", "The two faces' tops are bound in unlike ways, so their difference includes a change of path."], "doubts": ["Some of these results are doubtful; see the notes after them."], "notes_on_the_results": {"doubts": ["SiH3N(CH3)2*, with the layer, moves an atom of the slab by about 1.88 Å, so it doesn't simply lie on the face as that was cut.", "On PET-MAD 36 of 112 starts of SiH3N(CH3)2* broke up, so it may split where it reaches the slab, as most of those starts put it in a ready hole in the layer. Its state is only the lowest that stayed whole.", "In rev-vdW-DF2 1 of 3 starts of SiH3N(CH3)2* on the clean face didn't stay as they were. The lowest of those became SiH2N(CH3)2* + H*, 0.13 eV above the given state, which may be short-lived.", "SiH3*, with the layer, moves an atom of the slab by about 1.81 Å, so it doesn't simply lie on the face as that was cut."]}, "run_times": ["a search for a fragment's layers with the learned potential PET-MAD (123 atoms): 4,101 s on 16 vCPUs (AMD EPYC).", "anneals by molecular dynamics, and relaxations with a learned potential, and not DFT (111 atoms): 147 s on one shared H100.", "relaxations with a learned potential, and not DFT (111 atoms): 2 s on one shared H100.", "rev-vdW-DF2 relaxation of a slab in our DFT code, 5 runs (111 atoms): 88 to 351 s each on 16 vCPUs (AMD EPYC, Intel Xeon).", "rev-vdW-DF2 single point on a slab in our DFT code, with a search for lower electronic states, 4 runs (111 to 124 atoms): 29 to 1,590 s each on 16 vCPUs (AMD EPYC, Intel Xeon).", "a search for a fragment's poses with the learned potential PET-MAD (100 atoms): 940 s on 16 vCPUs (AMD EPYC).", "a search for a step's saddles with the learned potential PET-MAD, 2 runs (100 to 124 atoms): 526 to 3,822 s each on 16 vCPUs (AMD EPYC).", "a search for a fragment's poses among spectators with the learned potential PET-MAD (124 atoms): 1,920 s on 16 vCPUs (AMD EPYC).", "rev-vdW-DF2 search for a saddle and its ends in our DFT code, with the learned potential PET-MAD choosing the steps (124 atoms): 11,276 s on 16 vCPUs (Intel Xeon).", "r²SCAN+rVV10 single point on a slab in our DFT code, with a search for lower electronic states, 2 runs (111 to 124 atoms): 518 to 911 s each on 16 vCPUs (Intel Xeon).", "optB88-vdW single point on a slab in our DFT code, with a search for lower electronic states, 2 runs (111 to 124 atoms): 70 to 696 s each on 16 vCPUs (AMD EPYC, Intel Xeon).", "RPBE single point on a slab in our DFT code, with a search for lower electronic states, 2 runs (111 to 124 atoms): 65 to 134 s each on 16 vCPUs (AMD EPYC, Intel Xeon).", "rev-vdW-DF2 force constants of an adsorbate by finite differences in our DFT code, 3 runs (124 atoms): 599 to 1,898 s each on 16 vCPUs (AMD EPYC, Intel Xeon)."]}